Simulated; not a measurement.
{"material": "NbRh₃ on 4H-SiC(0001)", "family": "contacts to silicon carbide", "design": {"semiconductor": "4H-SiC", "face": "(0001)", "contact": "NbRh3"}, "name": "NbRh₃ on 4H-SiC(0001)", "semiconductor": "4H-SiC", "semiconductor_face": "(0001)", "contact": "NbRh3", "contact_structure": "relaxed from COD 1539040", "contact_space_group": "Pm-3m", "spin": "none, so any magnetic order is left out", "terminating_element": null, "segregated_element": null, "method": "Periodic cells of alternating semiconductor and contact, each with two interfaces and its own orientation of the contact, which takes the strain. The learned potential PET-MAD chose each cell's endings and arrangement. Our DFT code then relaxed all but the semiconductor's middle in r²SCAN (PAW, 480 eV). A barrier joins r²SCAN's Fermi level to the bulk's HSE06 band edges through the electrostatic potential in that middle, with spin–orbit coupling in the valence edge. It is the named face's, and the interface energy is the mean of that face's and the opposite one's. The interface energy is against the bulk semiconductor and the strained contact, whose strain energy is the learned potential's, at the chemical potentials given, which are in the middle of any range that is left free, and against the pure element for any added atoms. That with no reservoir has each cell at the potentials that favour it least, of those that the two crystals allow. A relaxation has settled once its forces are under 0.12 eV/Å and the next step promises under 0.03 eV, or once they are under 0.35 eV/Å and two steps have gained under 0.03 eV.", "check_against_measurements": {"summary": "This method failed its comparison with measurements on such contacts. Against 8 published barriers of cleanly laid or reacted contacts on bare 6H-SiC, it was 0.39 eV off (root mean square), and 0.18 eV too high on average. Seven more, on oxygen-covered 3C-SiC, were 0.71 eV too low. Over all 15, the difference between two contacts was 0.51 eV off, which is worse than the 0.41 eV of predicting none, and had the right sign in only 12 of 23 pairs that differ by 0.2 eV or more. Most compounds, and interface energies, are unchecked. The calculated gaps are 0.11 to 0.14 eV under the measured ones in Hara's thesis (Kyoto University). So these values are this method's, and aren't known to be a real contact's.", "properties": {}}, "notes": ["on this polar face the barrier is rough, as the potential's slope in the semiconductor's middle is followed in a straight line to the face", "every interface is clean and at 0 K; the search lets the outer 3 to 4 Å of each crystal mix, which for a reactive metal can take up most or all of the contact, as that may be only 11 Å thick", "the search is short and can miss the lowest arrangement, and the barriers have no image lowering or band bending", "the k-mesh is shifted to leave out the zone's centre, so states at a band's very edge aren't sampled; a negative barrier means that the Fermi level lies in the band, and its size is rough", "VASP supplied the band edges' small steps from the k-mesh to the true extrema, and the spin–orbit shift", "the search could add or remove outer atoms, so the element that meets the contact needn't be the one that usually ends this face"], "electron_barrier_eV": 1.54, "hole_barrier_eV": 1.6, "hse06_band_gap_eV": 3.14, "interface_energy_J_per_m2": 0.64, "interface_energy_with_no_reservoir_J_per_m2": 1.68, "values_are": "means over the cells", "cells_without_a_result": 0, "barrier_standard_error_eV": 0.25, "barrier_standard_error_is": "from these cells' scatter", "chemical_potentials_against_the_elements_eV": {"Si": -0.36, "C": -0.36, "Nb": -1.15, "Rh": -0.38}, "cells": [{"contact_face": "(111)", "contact_strains_percent": [-2.6, -2.6], "area_angstrom2": 24.6, "formula": "C24Nb4Rh17Si30", "electron_barrier_eV": 1.79, "hole_barrier_eV": 1.34, "interface_energy_J_per_m2": 0.33, "rough_electron_barrier_at_the_opposite_face_eV": 1.25, "k_mesh": [6, 6, 1], "largest_force_eV_per_angstrom": 0.058, "relaxation_settled": true, "thickest_mixed_layer_angstrom": 0.9, "contact_atoms": 21, "contact_atoms_over_3.6_angstrom_from_the_semiconductors": 8, "structure_from_the_learned_potential": {"lattice_angstrom": [[0.0, 5.327, 0.0], [-4.614, -2.664, 0.0], [-0.354, -1.791, 35.708]], "species": ["Nb", "Rh", "Rh", "Rh", "Si", "Rh", "Rh", "Rh", "Si", "Si", "Si", "C", "C", "C", "Si", "Si", "Si", "C", "C", "C", "Si", "Si", "Si", "C", "C", "C", "Si", "Si", "Si", "C", "C", "C", "Si", "Si", "Si", "C", "C", "C", "Si", "Si", "Si", "C", "C", "C", "Si", "Si", "Si", "C", "C", "C", "Si", "Si", "Si", "C", "C", "C", "Si", "Si", "Si", "Rh", "Rh", "Si", "Si", "Rh", "Rh", "Rh", "Nb", "Rh", "Nb", "Rh", "Rh", "Rh", "Nb", "Rh", "Rh"], "cartesian_positions_angstrom": [[-4.6, 2.667, -13.762], [-0.041, 2.648, -13.862], [-2.284, 1.388, -13.854], [-2.251, 3.964, -13.849], [-3.074, 0.001, -12.135], [-0.385, 3.761, -11.299], [-3.067, 3.109, -11.294], [-1.158, 1.108, -11.294], [-3.096, 1.437, -9.739], [-4.314, -0.74, -9.739], [-1.819, -0.708, -9.74], [-3.079, 1.767, -7.873], [-1.542, -0.884, -7.873], [-4.607, -0.89, -7.873], [-0.006, 3.552, -7.244], [-3.075, 3.544, -7.244], [-1.533, 0.89, -7.244], [-1.535, 0.889, -5.353], [-3.075, -1.78, -5.353], [-4.617, 0.889, -5.353], [-4.613, -0.888, -4.721], [-1.539, 4.44, -4.721], [-3.076, 1.774, -4.721], [-4.614, -0.888, -2.836], [-1.538, 4.44, -2.836], [-3.076, 1.776, -2.836], [-3.076, 0.0, -2.205], [0.0, 0.0, -2.205], [-1.538, 2.664, -2.205], [-3.076, 0.0, -0.312], [0.0, 0.0, -0.312], [-1.538, 2.664, -0.312], [-4.614, -0.888, 0.312], [-1.538, 4.44, 0.312], [-3.076, 1.776, 0.312], [-4.614, -0.888, 2.199], [-1.538, 4.44, 2.199], [-3.076, 1.776, 2.199], [-1.538, 0.888, 2.83], [-3.076, -1.776, 2.83], [-4.614, 0.888, 2.83], [-1.537, 0.889, 4.725], [-3.075, -1.775, 4.726], [-4.613, 0.889, 4.725], [-4.614, -0.887, 5.351], [-1.536, 4.441, 5.352], [-3.075, 1.776, 5.35], [-3.076, 1.776, 7.238], [-4.616, -0.885, 7.239], [-1.535, 4.443, 7.241], [-1.541, 2.669, 7.871], [-3.075, -0.002, 7.871], [-4.61, 2.669, 7.875], [-3.076, -0.013, 9.763], [-1.552, 2.674, 9.77], [-4.602, 2.675, 9.775], [-3.074, 1.759, 10.392], [-0.011, 1.797, 10.422], [-1.525, 4.45, 10.438], [-0.492, 2.185, 12.722], [-1.2, -0.46, 12.744], [-3.135, 1.045, 12.774], [-3.164, -1.669, 13.078], [-2.668, 2.211, 14.874], [-2.687, -0.429, 15.116], [-0.359, 0.854, 15.102], [-0.37, 3.566, 15.168], [-4.17, 2.207, 17.329], [-1.858, 0.882, 17.327], [-1.882, 3.53, 17.326], [-4.176, -0.456, 17.368], [-1.108, 2.221, 19.594], [-3.422, -1.783, 19.689], [-3.429, 0.881, 19.604], [-1.106, -0.464, 19.584]]}, "structure_relaxed_in_r2scan": {"lattice_angstrom": [[0.0, 5.327, 0.0], [-4.614, -2.664, 0.0], [-0.31, -1.779, 35.719]], "species": ["Nb", "Rh", "Rh", "Rh", "Si", "Rh", "Rh", "Rh", "Si", "Si", "Si", "C", "C", "C", "Si", "Si", "Si", "C", "C", "C", "Si", "Si", "Si", "C", "C", "C", "Si", "Si", "Si", "C", "C", "C", "Si", "Si", "Si", "C", "C", "C", "Si", "Si", "Si", "C", "C", "C", "Si", "Si", "Si", "C", "C", "C", "Si", "Si", "Si", "C", "C", "C", "Si", "Si", "Si", "Rh", "Rh", "Si", "Si", "Rh", "Rh", "Rh", "Nb", "Rh", "Nb", "Rh", "Rh", "Rh", "Nb", "Rh", "Rh"], "cartesian_positions_angstrom": [[-4.6, 2.659, -13.719], [-0.046, 2.649, -13.885], [-2.279, 1.37, -13.889], [-2.268, 3.949, -13.883], [-3.073, -0.0, -12.185], [-0.379, 3.76, -11.283], [-3.061, 3.117, -11.28], [-1.164, 1.117, -11.285], [-3.105, 1.43, -9.736], [-4.296, -0.748, -9.737], [-1.817, -0.687, -9.737], [-3.079, 1.767, -7.87], [-1.54, -0.881, -7.87], [-4.603, -0.889, -7.871], [-0.003, 3.551, -7.242], [-3.073, 3.547, -7.242], [-1.534, 0.89, -7.242], [-1.535, 0.89, -5.349], [-3.074, -1.78, -5.349], [-4.616, 0.888, -5.349], [-4.612, -0.888, -4.723], [-1.538, 4.44, -4.723], [-3.076, 1.774, -4.723], [-4.614, -0.888, -2.836], [-1.538, 4.44, -2.836], [-3.076, 1.776, -2.836], [-3.076, 0.0, -2.205], [0.0, 0.0, -2.205], [-1.538, 2.664, -2.205], [-3.076, 0.0, -0.312], [0.0, 0.0, -0.312], [-1.538, 2.664, -0.312], [-4.614, -0.888, 0.312], [-1.538, 4.44, 0.312], [-3.076, 1.776, 0.312], [-4.614, -0.888, 2.199], [-1.538, 4.44, 2.199], [-3.076, 1.776, 2.199], [-1.538, 0.888, 2.83], [-3.076, -1.776, 2.83], [-4.614, 0.888, 2.83], [-1.541, 0.89, 4.721], [-3.078, -1.773, 4.723], [-4.616, 0.89, 4.721], [-4.617, -0.886, 5.35], [-1.539, 4.442, 5.351], [-3.079, 1.778, 5.35], [-3.082, 1.777, 7.236], [-4.622, -0.884, 7.238], [-1.541, 4.445, 7.238], [-1.549, 2.671, 7.868], [-3.082, -0.0, 7.87], [-4.616, 2.67, 7.875], [-3.085, -0.003, 9.759], [-1.561, 2.685, 9.767], [-4.611, 2.683, 9.78], [-3.086, 1.768, 10.386], [-0.021, 1.808, 10.416], [-1.537, 4.462, 10.445], [-0.567, 2.175, 12.708], [-1.244, -0.461, 12.759], [-3.183, 1.022, 12.757], [-3.225, -1.63, 13.093], [-2.637, 2.202, 14.797], [-2.626, -0.443, 15.138], [-0.331, 0.844, 15.104], [-0.322, 3.54, 15.17], [-4.136, 2.198, 17.32], [-1.827, 0.882, 17.331], [-1.85, 3.524, 17.313], [-4.137, -0.466, 17.362], [-1.074, 2.218, 19.587], [-3.387, -1.792, 19.685], [-3.399, 0.876, 19.598], [-1.075, -0.466, 19.57]]}}, {"contact_face": "(100)", "contact_strains_percent": [1.3, -2.6], "area_angstrom2": 73.7, "formula": "C72Nb15Rh54Si82", "electron_barrier_eV": 1.29, "hole_barrier_eV": 1.85, "interface_energy_J_per_m2": 0.95, "rough_electron_barrier_at_the_opposite_face_eV": 0.81, "k_mesh": [6, 2, 1], "largest_force_eV_per_angstrom": 0.095, "relaxation_settled": true, "thickest_mixed_layer_angstrom": 0.4, "contact_atoms": 69, "contact_atoms_over_3.6_angstrom_from_the_semiconductors": 38, "structure_from_the_learned_potential": {"lattice_angstrom": [[0.0, 5.327, 0.0], [-13.841, -2.664, 0.0], [-1.259, -0.312, 35.383]], "species": ["Rh", "Nb", "Nb", "Nb", "Nb", "Nb", "Rh", "Rh", "Rh", "Rh", "Rh", "Rh", "Rh", "Rh", "Rh", "Rh", "Rh", "Rh", "Rh", "Rh", "Si", "Si", "Si", "Si", "Si", "Si", "Si", "Si", "Si", "C", "C", "C", "C", "C", "C", "C", "C", "C", "Si", "Si", "Si", "Si", "Si", "Si", "Si", "Si", "Si", "C", "C", "C", "C", "C", "C", "C", "C", "C", "Si", "Si", "Si", "Si", "Si", "Si", "Si", "Si", "Si", "C", "C", "C", "C", "C", "C", "C", "C", "C", "Si", "Si", "Si", "Si", "Si", "Si", "Si", "Si", "Si", "C", "C", "C", "C", "C", "C", "C", "C", "C", "Si", "Si", "Si", "Si", "Si", "Si", "Si", "Si", "Si", "C", "C", "C", "C", "C", "C", "C", "C", "C", "Si", "Si", "Si", "Si", "Si", "Si", "Si", "Si", "Si", "C", "C", "C", "C", "C", "C", "C", "C", "C", "Si", "Si", "Si", "Si", "Si", "Si", "Si", "Si", "Si", "C", "C", "C", "C", "C", "C", "C", "C", "C", "Si", "Si", "Si", "Si", "Si", "Si", "Si", "Si", "Si", "C", "C", "C", "C", "C", "C", "C", "C", "C", "Si", "Si", "Si", "Si", "Si", "Si", "Si", "Si", "Si", "Rh", "Rh", "Rh", "Rh", "Rh", "Rh", "Rh", "Rh", "Rh", "Si", "Nb", "Nb", "Nb", "Rh", "Rh", "Rh", "Rh", "Nb", "Rh", "Nb", "Rh", "Rh", "Rh", "Rh", "Rh", "Rh", "Rh", "Rh", "Rh", "Rh", "Nb", "Nb", "Nb", "Nb", "Nb", "Rh", "Rh", "Rh", "Rh", "Rh", "Rh", "Rh", "Rh", "Rh", "Rh", "Rh", "Rh", "Rh", "Rh", "Rh"], "cartesian_positions_angstrom": [[-3.071, 1.796, -13.313], [-0.341, 1.791, -13.298], [-5.807, 1.789, -13.294], [-3.074, 4.455, -13.278], [-8.647, -0.874, -13.228], [-11.356, 1.791, -13.218], [-0.26, 4.448, -13.216], [-5.887, -0.881, -13.215], [-8.581, 1.787, -13.15], [-11.421, -0.876, -13.152], [-1.736, 0.473, -11.316], [-4.414, 0.47, -11.312], [-1.734, 3.097, -11.282], [-4.421, 3.095, -11.284], [-9.993, 0.457, -11.084], [-10.007, 3.121, -11.086], [-7.174, 3.123, -11.092], [-12.838, -2.205, -11.092], [-7.16, 0.459, -11.098], [-12.825, 0.462, -11.094], [-3.076, 1.763, -9.829], [-5.819, 1.797, -9.748], [-0.333, 1.8, -9.744], [-0.8, 4.473, -9.749], [-5.356, -0.858, -9.748], [-8.709, 1.8, -9.716], [-11.286, -0.865, -9.713], [-8.356, -0.86, -9.681], [-11.636, 1.802, -9.682], [-4.721, -0.874, -7.928], [-1.431, 4.453, -7.928], [-3.076, 1.76, -7.927], [-10.85, -0.884, -7.856], [-9.144, 1.78, -7.858], [-6.111, 1.78, -7.872], [-0.042, 1.78, -7.869], [-7.808, -0.879, -7.848], [-12.184, 1.784, -7.848], [-3.076, 3.567, -7.378], [-4.607, 0.886, -7.243], [-1.546, 0.885, -7.242], [-13.777, 0.885, -7.236], [-6.215, 3.548, -7.236], [-9.292, -1.788, -7.207], [-10.7, 0.875, -7.206], [-7.656, 0.883, -7.212], [-12.337, -1.781, -7.211], [-1.545, 0.889, -5.357], [-12.32, -1.779, -5.335], [-13.823, 0.888, -5.352], [-9.25, -1.783, -5.331], [-10.742, 0.88, -5.331], [-6.169, 3.552, -5.352], [-7.672, 0.885, -5.335], [-3.075, 3.563, -5.431], [-4.607, 0.889, -5.357], [-13.849, -0.888, -4.713], [-10.776, -0.893, -4.704], [-12.293, 1.772, -4.711], [-7.699, -0.891, -4.711], [-9.216, 1.77, -4.704], [-4.611, 4.438, -4.738], [-6.144, 1.776, -4.713], [-1.54, 4.438, -4.738], [-3.076, 1.788, -4.736], [-13.841, -0.888, -2.836], [-10.765, -0.888, -2.836], [-12.303, 1.776, -2.836], [-7.69, -0.888, -2.836], [-9.227, 1.776, -2.836], [-4.614, 4.44, -2.836], [-6.152, 1.776, -2.836], [-1.538, 4.44, -2.836], [-3.076, 1.776, -2.836], [-12.303, 0.0, -2.205], [-9.227, 0.0, -2.205], [-10.765, 2.664, -2.205], [-6.152, 0.0, -2.205], [-7.69, 2.664, -2.205], [-3.076, 0.0, -2.205], [-4.614, 2.664, -2.205], [0.0, 0.0, -2.205], [-1.538, 2.664, -2.205], [-12.303, 0.0, -0.312], [-9.227, 0.0, -0.312], [-10.765, 2.664, -0.312], [-6.152, 0.0, -0.312], [-7.69, 2.664, -0.312], [-3.076, 0.0, -0.312], [-4.614, 2.664, -0.312], [0.0, 0.0, -0.312], [-1.538, 2.664, -0.312], [-13.841, -0.888, 0.312], [-10.765, -0.888, 0.312], [-12.303, 1.776, 0.312], [-7.69, -0.888, 0.312], [-9.227, 1.776, 0.312], [-4.614, 4.44, 0.312], [-6.152, 1.776, 0.312], [-1.538, 4.44, 0.312], [-3.076, 1.776, 0.312], [-13.841, -0.888, 2.199], [-10.765, -0.888, 2.199], [-12.303, 1.776, 2.199], [-7.69, -0.888, 2.199], [-9.227, 1.776, 2.199], [-4.614, 4.44, 2.199], [-6.152, 1.776, 2.199], [-1.538, 4.44, 2.199], [-3.076, 1.776, 2.199], [-1.538, 0.888, 2.83], [-12.303, -1.776, 2.83], [-13.841, 0.888, 2.83], [-9.227, -1.776, 2.83], [-10.765, 0.888, 2.83], [-6.152, 3.552, 2.83], [-7.69, 0.888, 2.83], [-3.076, 3.552, 2.83], [-4.614, 0.888, 2.83], [-1.536, 0.888, 4.72], [-12.3, -1.774, 4.724], [-13.838, 0.889, 4.728], [-9.224, -1.775, 4.73], [-10.766, 0.888, 4.732], [-6.15, 3.553, 4.73], [-7.693, 0.889, 4.73], [-3.075, 3.556, 4.726], [-4.615, 0.892, 4.723], [-13.84, -0.891, 5.344], [-10.762, -0.891, 5.352], [-12.302, 1.782, 5.352], [-7.687, -0.886, 5.355], [-9.231, 1.778, 5.358], [-4.613, 4.446, 5.346], [-6.156, 1.775, 5.348], [-1.534, 4.443, 5.344], [-3.074, 1.776, 5.338], [-3.073, 1.775, 7.223], [-13.842, -0.895, 7.232], [-1.534, 4.446, 7.237], [-4.61, -0.877, 7.241], [-10.763, -0.893, 7.246], [-6.157, 1.774, 7.242], [-12.306, 1.786, 7.25], [-7.685, -0.885, 7.253], [-9.234, 1.781, 7.258], [-4.61, 2.666, 7.834], [-12.306, 0.003, 7.844], [-1.537, 2.668, 7.846], [-3.064, 0.006, 7.865], [-6.148, 0.002, 7.878], [-9.227, 0.003, 7.876], [-7.693, 2.667, 7.88], [-0.007, 5.327, 7.884], [-10.772, 2.664, 7.895], [-4.602, 2.67, 9.716], [-12.311, 0.001, 9.727], [-1.538, 2.659, 9.731], [-9.234, -0.002, 9.776], [-3.059, 0.002, 9.777], [-7.687, 2.665, 9.792], [-0.013, 5.315, 9.808], [-6.152, 0.004, 9.814], [-10.773, 2.654, 9.824], [-4.571, 4.423, 10.372], [-6.125, 1.808, 10.392], [-13.835, -0.862, 10.382], [-3.074, 1.805, 10.389], [-10.783, -0.861, 10.407], [-12.334, 1.734, 10.441], [-7.703, -0.89, 10.46], [-9.227, 1.756, 10.487], [-1.549, 4.386, 10.489], [-0.082, 0.099, 12.2], [-5.729, -0.092, 12.267], [-11.048, 2.714, 12.21], [-2.924, 0.15, 12.257], [-8.48, 0.136, 12.514], [-8.331, 2.787, 12.522], [-0.187, 2.791, 12.532], [-11.221, 0.07, 12.547], [-2.99, 2.847, 12.535], [-5.727, 2.755, 12.641], [-1.59, 1.462, 14.25], [-9.828, -1.225, 14.324], [-12.641, 1.525, 14.317], [-4.479, 1.533, 14.316], [-12.625, -1.243, 14.33], [-1.541, 4.211, 14.335], [-9.911, 1.485, 14.382], [-4.259, 4.284, 14.395], [-6.999, -1.25, 14.41], [-7.217, 1.361, 14.46], [-0.176, 2.81, 16.272], [-11.259, 2.807, 16.338], [-5.708, 2.81, 16.352], [-2.949, 0.172, 16.312], [-8.515, 0.116, 16.341], [-2.939, 2.822, 16.278], [-0.173, 0.155, 16.317], [-8.496, 2.789, 16.349], [-5.715, 0.148, 16.352], [-11.269, 0.134, 16.31], [-1.536, 1.498, 18.249], [-12.645, 1.474, 18.225], [-7.108, 1.483, 18.26], [-4.328, 4.136, 18.223], [-9.902, -1.202, 18.282], [-1.548, 4.145, 18.238], [-12.632, -1.185, 18.277], [-7.131, -1.189, 18.275], [-4.31, 1.48, 18.265], [-9.894, 1.459, 18.286], [-0.166, 2.814, 20.218], [-11.264, 2.805, 20.266], [-5.738, 2.813, 20.188], [-2.921, 0.145, 20.183], [-8.51, 0.139, 20.233], [-2.924, 2.818, 20.184], [-0.165, 0.143, 20.222], [-8.512, 2.804, 20.231], [-5.732, 0.14, 20.188], [-11.263, 0.142, 20.274]]}, "structure_relaxed_in_r2scan": {"lattice_angstrom": [[0.0, 5.327, 0.0], [-13.841, -2.664, 0.0], [-1.241, -0.345, 35.408]], "species": ["Rh", "Nb", "Nb", "Nb", "Nb", "Nb", "Rh", "Rh", "Rh", "Rh", "Rh", "Rh", "Rh", "Rh", "Rh", "Rh", "Rh", "Rh", "Rh", "Rh", "Si", "Si", "Si", "Si", "Si", "Si", "Si", "Si", "Si", "C", "C", "C", "C", "C", "C", "C", "C", "C", "Si", "Si", "Si", "Si", "Si", "Si", "Si", "Si", "Si", "C", "C", "C", "C", "C", "C", "C", "C", "C", "Si", "Si", "Si", "Si", "Si", "Si", "Si", "Si", "Si", "C", "C", "C", "C", "C", "C", "C", "C", "C", "Si", "Si", "Si", "Si", "Si", "Si", "Si", "Si", "Si", "C", "C", "C", "C", "C", "C", "C", "C", "C", "Si", "Si", "Si", "Si", "Si", "Si", "Si", "Si", "Si", "C", "C", "C", "C", "C", "C", "C", "C", "C", "Si", "Si", "Si", "Si", "Si", "Si", "Si", "Si", "Si", "C", "C", "C", "C", "C", "C", "C", "C", "C", "Si", "Si", "Si", "Si", "Si", "Si", "Si", "Si", "Si", "C", "C", "C", "C", "C", "C", "C", "C", "C", "Si", "Si", "Si", "Si", "Si", "Si", "Si", "Si", "Si", "C", "C", "C", "C", "C", "C", "C", "C", "C", "Si", "Si", "Si", "Si", "Si", "Si", "Si", "Si", "Si", "Rh", "Rh", "Rh", "Rh", "Rh", "Rh", "Rh", "Rh", "Rh", "Si", "Nb", "Nb", "Nb", "Rh", "Rh", "Rh", "Rh", "Nb", "Rh", "Nb", "Rh", "Rh", "Rh", "Rh", "Rh", "Rh", "Rh", "Rh", "Rh", "Rh", "Nb", "Nb", "Nb", "Nb", "Nb", "Rh", "Rh", "Rh", "Rh", "Rh", "Rh", "Rh", "Rh", "Rh", "Rh", "Rh", "Rh", "Rh", "Rh", "Rh"], "cartesian_positions_angstrom": [[-3.071, 1.798, -13.321], [-0.34, 1.798, -13.319], [-5.806, 1.794, -13.313], [-3.071, 4.456, -13.291], [-8.64, -0.868, -13.282], [-11.359, 1.798, -13.27], [-0.252, 4.458, -13.231], [-5.892, -0.874, -13.232], [-8.586, 1.798, -13.176], [-11.413, -0.866, -13.178], [-1.73, 0.482, -11.313], [-4.422, 0.482, -11.309], [-1.727, 3.095, -11.282], [-4.418, 3.096, -11.287], [-9.996, 0.468, -11.1], [-10.0, 3.132, -11.101], [-7.175, 3.131, -11.115], [-12.823, -2.193, -11.12], [-7.174, 0.47, -11.132], [-12.812, 0.467, -11.123], [-3.075, 1.761, -9.847], [-5.864, 1.796, -9.762], [-0.287, 1.804, -9.759], [-0.856, 4.474, -9.746], [-5.296, -0.861, -9.748], [-8.744, 1.805, -9.724], [-11.25, -0.861, -9.721], [-8.312, -0.853, -9.69], [-11.68, 1.807, -9.688], [-4.719, -0.876, -7.914], [-1.433, 4.452, -7.914], [-3.076, 1.755, -7.937], [-10.846, -0.88, -7.849], [-9.147, 1.784, -7.851], [-6.118, 1.777, -7.878], [-0.034, 1.779, -7.876], [-7.807, -0.879, -7.846], [-12.186, 1.784, -7.845], [-3.076, 3.559, -7.377], [-4.611, 0.889, -7.25], [-1.541, 0.89, -7.249], [-13.778, 0.881, -7.236], [-6.215, 3.544, -7.237], [-9.289, -1.786, -7.205], [-10.703, 0.878, -7.204], [-7.662, 0.883, -7.213], [-12.332, -1.78, -7.212], [-1.545, 0.89, -5.356], [-12.32, -1.779, -5.331], [-13.82, 0.886, -5.348], [-9.252, -1.783, -5.326], [-10.741, 0.881, -5.326], [-6.173, 3.549, -5.349], [-7.673, 0.884, -5.331], [-3.076, 3.562, -5.423], [-4.607, 0.89, -5.357], [-13.848, -0.889, -4.716], [-10.775, -0.892, -4.707], [-12.293, 1.772, -4.714], [-7.7, -0.891, -4.714], [-9.217, 1.772, -4.707], [-4.612, 4.439, -4.742], [-6.145, 1.774, -4.717], [-1.54, 4.439, -4.742], [-3.076, 1.786, -4.739], [-13.841, -0.888, -2.836], [-10.765, -0.888, -2.836], [-12.303, 1.776, -2.836], [-7.69, -0.888, -2.836], [-9.227, 1.776, -2.836], [-4.614, 4.44, -2.836], [-6.152, 1.776, -2.836], [-1.538, 4.44, -2.836], [-3.076, 1.776, -2.836], [-12.303, 0.0, -2.205], [-9.227, 0.0, -2.205], [-10.765, 2.664, -2.205], [-6.152, 0.0, -2.205], [-7.69, 2.664, -2.205], [-3.076, 0.0, -2.205], [-4.614, 2.664, -2.205], [0.0, 0.0, -2.205], [-1.538, 2.664, -2.205], [-12.303, 0.0, -0.312], [-9.227, 0.0, -0.312], [-10.765, 2.664, -0.312], [-6.152, 0.0, -0.312], [-7.69, 2.664, -0.312], [-3.076, 0.0, -0.312], [-4.614, 2.664, -0.312], [0.0, 0.0, -0.312], [-1.538, 2.664, -0.312], [-13.841, -0.888, 0.312], [-10.765, -0.888, 0.312], [-12.303, 1.776, 0.312], [-7.69, -0.888, 0.312], [-9.227, 1.776, 0.312], [-4.614, 4.44, 0.312], [-6.152, 1.776, 0.312], [-1.538, 4.44, 0.312], [-3.076, 1.776, 0.312], [-13.841, -0.888, 2.199], [-10.765, -0.888, 2.199], [-12.303, 1.776, 2.199], [-7.69, -0.888, 2.199], [-9.227, 1.776, 2.199], [-4.614, 4.44, 2.199], [-6.152, 1.776, 2.199], [-1.538, 4.44, 2.199], [-3.076, 1.776, 2.199], [-1.538, 0.888, 2.83], [-12.303, -1.776, 2.83], [-13.841, 0.888, 2.83], [-9.227, -1.776, 2.83], [-10.765, 0.888, 2.83], [-6.152, 3.552, 2.83], [-7.69, 0.888, 2.83], [-3.076, 3.552, 2.83], [-4.614, 0.888, 2.83], [-1.54, 0.892, 4.717], [-12.305, -1.772, 4.722], [-13.843, 0.892, 4.726], [-9.231, -1.771, 4.725], [-10.77, 0.892, 4.73], [-6.155, 3.56, 4.724], [-7.697, 0.894, 4.725], [-3.079, 3.558, 4.724], [-4.619, 0.895, 4.719], [-13.844, -0.887, 5.346], [-10.767, -0.886, 5.353], [-12.308, 1.785, 5.354], [-7.695, -0.88, 5.35], [-9.234, 1.784, 5.357], [-4.616, 4.451, 5.347], [-6.159, 1.783, 5.345], [-1.54, 4.448, 5.346], [-3.078, 1.779, 5.34], [-3.078, 1.781, 7.222], [-13.848, -0.886, 7.231], [-1.543, 4.454, 7.235], [-4.616, -0.868, 7.236], [-10.77, -0.884, 7.246], [-6.162, 1.789, 7.23], [-12.313, 1.792, 7.249], [-7.698, -0.874, 7.239], [-9.239, 1.792, 7.253], [-4.614, 2.676, 7.84], [-12.313, 0.012, 7.852], [-1.543, 2.677, 7.845], [-3.073, 0.013, 7.873], [-6.161, 0.016, 7.863], [-9.235, 0.015, 7.876], [-7.698, 2.681, 7.876], [-0.014, 5.335, 7.886], [-10.778, 2.672, 7.897], [-4.606, 2.682, 9.706], [-12.327, 0.008, 9.731], [-1.542, 2.658, 9.718], [-9.254, 0.01, 9.772], [-3.078, 0.007, 9.785], [-7.684, 2.685, 9.774], [-0.02, 5.322, 9.796], [-6.172, 0.03, 9.768], [-10.774, 2.669, 9.812], [-4.612, 4.443, 10.372], [-6.126, 1.823, 10.39], [-13.851, -0.861, 10.388], [-3.078, 1.819, 10.392], [-10.801, -0.855, 10.403], [-12.342, 1.749, 10.435], [-7.703, -0.863, 10.43], [-9.224, 1.777, 10.476], [-1.555, 4.385, 10.486], [-0.102, 0.096, 12.238], [-5.635, -0.217, 12.377], [-11.049, 2.685, 12.209], [-2.881, 0.142, 12.274], [-8.414, 0.091, 12.506], [-8.33, 2.737, 12.516], [-0.178, 2.794, 12.536], [-11.163, 0.048, 12.566], [-2.972, 2.842, 12.537], [-5.722, 2.67, 12.63], [-1.58, 1.449, 14.231], [-9.798, -1.26, 14.322], [-12.602, 1.478, 14.327], [-4.447, 1.502, 14.325], [-12.618, -1.259, 14.318], [-1.522, 4.184, 14.346], [-9.873, 1.454, 14.383], [-4.246, 4.208, 14.446], [-7.04, -1.286, 14.436], [-7.187, 1.33, 14.494], [-0.156, 2.79, 16.286], [-11.242, 2.776, 16.338], [-5.684, 2.778, 16.357], [-2.93, 0.141, 16.317], [-8.488, 0.077, 16.37], [-2.915, 2.79, 16.303], [-0.152, 0.131, 16.316], [-8.479, 2.748, 16.366], [-5.697, 0.118, 16.351], [-11.251, 0.112, 16.308], [-1.512, 1.467, 18.257], [-12.636, 1.45, 18.22], [-7.087, 1.452, 18.271], [-4.308, 4.11, 18.238], [-9.878, -1.227, 18.285], [-1.532, 4.123, 18.252], [-12.612, -1.208, 18.281], [-7.103, -1.218, 18.291], [-4.288, 1.458, 18.278], [-9.882, 1.438, 18.294], [-0.148, 2.787, 20.22], [-11.244, 2.782, 20.262], [-5.712, 2.783, 20.199], [-2.905, 0.121, 20.201], [-8.491, 0.115, 20.234], [-2.907, 2.791, 20.199], [-0.147, 0.118, 20.224], [-8.488, 2.778, 20.234], [-5.711, 0.115, 20.202], [-11.245, 0.119, 20.269]]}}], "notes_on_the_results": {"notes": ["the search could add or remove atoms at the chemical potentials given, as if from a reservoir, and the interface energy includes what that gained; had the two crystals been their only source, with pure elements left over, the same cells would give 1.68 J/m², or less if those elements reacted in turn"]}, "run_times": ["structure search with the learned potential PET-MAD, 3 runs (75 to 223 atoms): 311 to 975 s each on 16 vCPUs (AMD EPYC, Intel Xeon).", "r²SCAN relaxation in our DFT code, 2 runs (75 to 223 atoms): 47 to 455 s each on 16 vCPUs (AMD EPYC).", "r²SCAN single point in our DFT code (75 atoms): 136 s on 16 vCPUs (AMD EPYC).", "r²SCAN single point in our DFT code (223 atoms): 226 s on 16 vCPUs (AMD EPYC)."]}